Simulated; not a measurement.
{"series": "Adsorption of Zr(NMe2)4 on rutile TiO₂(110)", "what_changes": "how the surface is ended", "about": "These values are gathered from the members' own records, and the series may have further members that aren't given here. A pair of members is compared in the methods that have both. The methods disagree on it if two put it in opposite orders, each by more than any stated margin, and it's otherwise too close to tell if one is within that margin. Signs are counted likewise. A percentage is null where the mean size is within the margin. Agreement between methods doesn't show that they're right.", "quantities": [{"quantity": "adsorption energy, in eV", "methods_and_checks": ["Plane-wave PAW DFT, with one adsorbate in a periodic slab's cell. A learned potential proposed the poses, r²SCAN+rVV10 relaxed the best, and the other functionals took its lowest structure, which they relaxed again on metals and left as it was elsewhere, so another form may be lower in them. Each value is for the lowest structure found in which the adsorbate stays whole, counted from the clean slab and the free adsorbate, and is negative for binding. A member that reacted in every start, or in effect in its lowest structure, is missing. Reactions weren't searched for and no barrier was calculated, so a member with no remark on a lower product may be only metastable too. Members can also differ in their cell, as each one's coverage shows, and unlike surfaces in their slab's thickness and in how fully they're ended."], "members": [{"member": "bare rutile TiO₂(110)", "note": "0.9 per nm²; N bonded to the surface's Ti at 2.09 Å, with 2 Zr–N bonds much stretched; the search also met a lower product of a reaction, at -4.20 eV in r²SCAN+rVV10; its class is unchecked against measurements; its own record has a doubt", "r²SCAN+rVV10": -2.86, "rev-vdW-DF2": -2.27, "RPBE-D3": -2.27, "HSE06-D3": -3.0}, {"member": "chlorinated rutile TiO₂(110), with 2.6 terminal Cl and 2.6 bridging Cl per nm²", "note": "0.9 per nm²; Zr bonded to the surface's Cl at 2.60 Å; the search also met a lower product of a reaction, at -2.21 eV in r²SCAN+rVV10; that product may have a partly filled band, so its energy may depend more than usual on the coverage; its class is unchecked against measurements; its own record has a doubt", "rev-vdW-DF2": -1.25, "RPBE-D3": -1.3, "HSE06-D3": -1.26}, {"member": "fluorinated rutile TiO₂(110), with 5.2 terminal F and 5.2 bridging F per nm²", "note": "0.9 per nm²; Zr bonded to the surface's F at 2.11 Å; counted from a metastable form of the clean slab; the search also met a lower product of a reaction, at -4.58 eV in r²SCAN+rVV10; that product may have a partly filled band, so its energy may depend more than usual on the coverage; its class is unchecked against measurements; its own record has a doubt", "r²SCAN+rVV10": -2.85, "rev-vdW-DF2": -2.38, "RPBE-D3": -2.48, "HSE06-D3": -2.21}]}]}